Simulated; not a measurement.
{"formula": "Sr2AuIn7", "space_group": "P-4m2", "property": "Mössbauer parameters", "of": {"nucleus": "197Au"}, "method": {"name": "r²SCAN", "program": "dft", "known_error": "Those of linear gold(I) were 11 to 38% too small, and those of square-planar gold(III) up to 1.9 mm/s off, most of all where the measured one is near zero."}, "notes": ["Spin–orbit coupling is left out, which can move the gradients at and beside Au and In. In our tests it moved some heavy elements' by next to nothing, and Bi's in Bi₂Se₃ by over half."], "caution": "The crystal's structure or ground state is in some doubt; see the notes after the results.", "values": {"sites": {"Au": {"isomer_shift_mm_per_s": null, "quadrupole_splitting_mm_per_s": -1.33, "Vzz_1e21_V_per_m2": -12.5, "asymmetry": 0, "Vzz_axis": "along c"}}}, "structure": {"cell": {"a": 4.759, "c": 12.259}, "sites": [["Sr", "2g", 0, 0.5, 0.2358], ["Au", "1a", 0, 0, 0], ["In", "1b", 0.5, 0.5, 0], ["In", "1c", 0.5, 0.5, 0.5], ["In", "1d", 0, 0, 0.5], ["In", "2g", 0, 0.5, 0.6427], ["In", "2g", 0, 0.5, 0.871]], "relaxed_in": "r²SCAN", "starting_structure": "a calculated one from the Alexandria database"}, "ground_state": {"method": "r²SCAN", "program": "dft", "energy_above_hull_meV_per_atom": 42, "magnetic_order": "none"}, "notes_on_the_results": {"notes": ["The parameters are for atoms at rest. Velocities are for the γ ray of 77.3 keV. The splitting has the sign of eQVzz, for the ground level's tabulated quadrupole moment Q of +547 mb (Stone, IAEA, INDC(NDS)-0833, 2021).", "At Au the isomer shift comes out as +2.37 mm/s.", "By Löwdin's projections in the DFT code, Au's d orbitals hold 9.68 electrons, and dxy + dx²−y² − (dxz + dyz)/2 − dz² is +0.01, with z along the axis of Vzz. These counts move charge from anions to cations, so they compare only between sites with like neighbours, and to about 0.03 electron. A positive imbalance makes Vzz more positive, but uneven p orbitals, which aren't counted, often outweigh it.", "The isomer shift is against a source in Pt, from the density at the nucleus by a straight line that is fitted to the measured shifts of 12 sites. It misses those by nearly a fifth of their range, so the shift isn't given as a value.", "The remaining notes are on the crystal's structure and ground state.", "The crystal lies 42 meV per atom above another structure of this formula, one built by analogy with a form of Ca₂AuGa₇, in space group P4mm."]}, "run_times": {"this_property": ["r²SCAN single point with electric field gradients (10 atoms, 1,440 k-points): 74 s on 4 vCPUs (Intel Xeon).", "r²SCAN single point with electric field gradients on a coarser k-mesh as a check (10 atoms, 726 k-points): 40 s on 4 vCPUs (Intel Xeon).", "r²SCAN single point (10 atoms, 324 k-points): 67 s on 4 vCPUs (Intel Xeon).", "Together these used 12 vCPU-minutes."]}}